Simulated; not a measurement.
{"material": "amorphous SiO₂/largely crystalline HfO₂ with an oxide layer of 75% Ta and 25% Zr", "family": "dipole layers between amorphous silica and largely crystalline hafnia", "design": {"dopant": "Zr", "codopant": "Ta", "share": 75}, "added_cations_1e14_per_cm2": {"Ta": 5.44, "Zr": 1.81}, "method": "Learned potentials made this structure. NEP89 quenched the two films, and PET-MAD relaxed them, and then, with every mass set to 25 u, melted the middle of the stack at 5000 K, held it at 3200 K for 4.5 ps, cooled it to 1400 K in 9 ps and then to 100 K, and relaxed it. r²SCAN at 500 eV (PAW, Γ point, dipole correction) then relaxed it for up to 12 steps, towards 0.12 eV/Å. Atoms tagged 0 stayed where the potentials put them, and those tagged 2 moved as one body. The undoped stacks' and crystalline oxides' values were calculated beforehand in the DFT code, with the same PAW files. A threshold shift is the vacuum step of a blank, which is the same stack with a layer of HfO₂, less this stack's.", "check_against_measurements": "This method missed its check: for six elements, differences between mean shifts were 0.32 V off, where 0.25 was allowed and predicting no change gives 0.44. That supports a large change's direction, and not its size. The other quantities are unchecked. No measured shift was compared for Zr.", "limits": "There is no silicon channel, gate metal or fixed charge, and the layer was put at the interface by hand. The potentials have no explicit long-range electrostatics. PET-MAD's energies favour large dipoles more than r²SCAN's do, so it probably exaggerates differences between layers. The slab's free faces can set its gap. The melt's height is fixed by an assumed volume for each oxide, which the added thickness mostly repeats.", "note": "This is one small glass. Its step scatters from glass to glass by 0.6 to 1.2 V, depending on the layer, so only the mean of many is a prediction. A state's shares are as the DFT code divides it among the atoms, and another division would give other shares.", "zero_of_the_shifts": "The blank only adds HfO₂ to HfO₂, which should shift nothing, yet its vacuum step lies 0.26 ± 0.05 V from that of the stack with no layer, for an unknown cause. So the zero of these shifts is unsure by about that much, and those from the blank were mostly more negative than the measured ones. This layer's mean shift is negative from the blank and positive from the stack with no layer, so the calculation doesn't show which way it moves a threshold.", "threshold_shift_of_all_cells_V": {"mean": -0.092, "standard_error": 0.071, "cells": 126, "mean_from_the_stack_with_no_layer": 0.18}, "r2SCAN": {"vacuum_step_hafnia_less_silica_eV": -1.184, "slab_gap_eV": 3.577, "highest_filled_state_shares": {"O": 0.95, "Si": 0.0, "Hf": 0.05, "Ta": 0.0, "Zr": 0.0}, "lowest_empty_state_shares": {"O": 0.36, "Si": 0.0, "Hf": 0.07, "Ta": 0.53, "Zr": 0.04}, "threshold_shift_V": -0.67, "largest_force_left_eV_per_angstrom": 0.075, "dopants": {"Ta": {"effective_coordination_number": 4.75, "oxygen_bond_angstrom": 1.919, "share_of_its_oxygens_on_Si": 0.17, "share_of_its_oxygens_on_Hf": 0.48}, "Zr": {"effective_coordination_number": 4.31, "oxygen_bond_angstrom": 2.019, "share_of_its_oxygens_on_Si": 0.5, "share_of_its_oxygens_on_Hf": 0.1}}, "Si_O_Si_bridges": 43, "oxygens_on_one_Si": 10, "O_O_bonds": 0}, "structure_from_the_learned_potentials": {"cell_angstrom": [10.5, 10.5, 30.0], "elements": "O O O O O O O O O O Si O O Si O Si O Si Si Si O O Si O Si Si O O O O O O O O O Si Si Si Si O O O O Si Si Si Si O O O O O O Si O Si Si Si O Si Si O O O Si O O O O O O O Hf O O Hf O O O Hf Hf O Hf O Hf Hf Hf Hf O Hf O O Hf O O O Hf Hf Hf O O O O O O O O O O O O Hf Hf O Hf Hf O O O Hf O O Hf O O O O O Hf O O O O O O Hf O O Hf O O O O Hf O O Ta O O O Ta Ta Ta O O Ta Ta O O Zr O O O O O O O O Zr O O", "tags": "000000101001100110010111001110000001011111110011010100101011101010111111111211222211112211212122112222211112221211221211111121212122122122112222111111111111111111111111111", "positions_angstrom": [[5.554, 1.892, 6.471], [6.562, 4.452, 5.963], [10.26, 9.547, 7.908], [0.335, 1.472, 9.027], [4.855, 10.169, 7.835], [3.696, 0.195, 5.495], [9.656, 5.027, 12.01], [0.95, 10.071, 5.582], [1.317, 9.463, 13.317], [6.982, 8.707, 7.936], [5.445, 3.518, 6.765], [0.685, 0.523, 15.563], [4.801, 1.516, 11.379], [2.313, 3.588, 6.399], [0.058, 5.784, 8.174], [3.299, 7.224, 9.652], [1.574, 5.7, 12.77], [0.138, 5.9, 6.56], [1.889, 1.726, 8.631], [4.297, 8.288, 12.369], [4.656, 7.613, 8.741], [1.624, 7.398, 9.733], [6.919, 1.612, 16.121], [8.107, 3.99, 10.006], [2.177, 0.62, 5.955], [10.296, 10.442, 9.237], [3.607, 5.808, 10.99], [2.579, 1.066, 12.722], [9.322, 2.26, 11.541], [8.821, 9.131, 5.878], [3.919, 3.954, 6.307], [5.776, 3.847, 8.355], [0.394, 7.495, 6.21], [2.238, 0.575, 7.563], [6.264, 9.827, 5.695], [5.687, 0.152, 11.465], [7.304, 8.705, 6.323], [3.227, 1.886, 11.506], [1.377, 5.91, 9.09], [10.257, 6.624, 14.307], [8.818, 0.188, 9.895], [6.108, 5.478, 10.343], [3.515, 8.309, 10.945], [2.309, 4.873, 11.524], [7.601, 5.665, 6.405], [6.919, 4.729, 9.159], [8.696, 0.743, 11.434], [4.974, 9.742, 12.63], [7.612, 5.646, 8.028], [2.913, 5.899, 8.544], [9.173, 5.46, 5.959], [9.513, 10.228, 12.411], [2.057, 3.175, 7.946], [10.387, 9.056, 6.366], [0.66, 9.784, 10.502], [5.102, 0.3, 6.351], [5.185, 5.762, 11.606], [5.566, 8.991, 8.701], [1.254, 4.822, 10.312], [0.29, 9.283, 12.027], [8.686, 3.766, 11.521], [7.103, 7.134, 5.868], [5.521, 7.233, 12.143], [1.957, 2.213, 5.532], [10.456, 6.252, 12.708], [1.336, 4.87, 6.049], [5.813, 9.704, 10.146], [7.562, 3.713, 12.655], [2.885, 3.443, 11.893], [10.384, 7.68, 11.954], [2.708, 1.628, 10.002], [7.149, 0.681, 11.876], [4.844, 2.576, 19.146], [6.394, 2.757, 15.115], [8.244, 6.978, 20.808], [1.283, 7.103, 22.973], [6.753, 6.722, 18.496], [8.405, 4.526, 20.5], [8.283, 5.737, 24.449], [10.034, 4.438, 24.078], [4.786, 1.854, 22.976], [4.786, 5.734, 24.445], [10.061, 5.794, 20.307], [8.543, 1.698, 20.867], [1.276, 3.02, 19.564], [8.12, 8.41, 18.542], [6.532, 9.687, 24.075], [6.536, 4.441, 24.076], [9.847, 7.332, 18.83], [6.284, 10.416, 20.471], [6.532, 8.214, 22.683], [3.999, 5.444, 15.663], [1.282, 1.852, 22.977], [1.382, 7.013, 20.791], [1.282, 8.543, 24.498], [8.281, 0.485, 24.452], [1.336, 7.888, 18.501], [9.956, 0.206, 20.206], [10.031, 9.688, 24.076], [3.034, 2.964, 22.691], [10.034, 2.964, 22.69], [8.28, 8.544, 24.495], [4.787, 3.294, 24.502], [3.175, 8.894, 18.55], [9.476, 9.909, 18.082], [4.774, 6.455, 20.859], [1.569, 4.893, 15.616], [4.78, 0.485, 24.448], [10.034, 8.214, 22.686], [3.033, 8.215, 22.686], [10.078, 4.177, 18.761], [8.283, 7.102, 22.97], [2.941, 5.647, 20.283], [9.356, 5.601, 16.599], [4.782, 7.103, 22.971], [3.034, 4.438, 24.078], [1.367, 1.458, 20.784], [1.284, 5.733, 24.446], [6.564, 1.486, 19.271], [6.655, 5.751, 20.38], [6.273, 4.001, 19.393], [8.089, 0.622, 15.56], [9.608, 0.968, 16.752], [1.581, 5.904, 18.597], [8.284, 3.295, 24.502], [8.184, 9.599, 20.275], [10.031, 5.685, 22.49], [10.128, 1.719, 18.804], [8.284, 1.852, 22.977], [3.251, 3.644, 19.845], [1.283, 3.292, 24.505], [3.026, 0.436, 22.491], [5.039, 4.766, 12.848], [3.033, 5.687, 22.491], [10.029, 0.436, 22.492], [3.045, 10.36, 20.356], [4.783, 8.542, 24.499], [6.53, 0.436, 22.491], [8.126, 2.884, 19.324], [3.365, 10.06, 15.696], [1.28, 0.484, 24.45], [6.535, 5.686, 22.488], [6.536, 2.965, 22.688], [3.032, 9.69, 24.076], [4.655, 9.371, 20.813], [7.657, 6.212, 13.773], [0.218, 4.372, 16.918], [1.091, 4.458, 20.838], [10.093, 2.923, 16.093], [7.874, 2.308, 17.31], [2.176, 0.333, 14.484], [4.537, 9.826, 17.385], [5.341, 6.321, 17.162], [5.658, 0.694, 16.608], [6.786, 5.603, 15.989], [3.157, 3.648, 16.163], [8.467, 6.69, 15.365], [3.443, 7.753, 13.656], [2.882, 2.245, 15.033], [6.53, 4.459, 14.104], [1.863, 3.243, 17.556], [3.764, 0.788, 18.594], [4.642, 1.481, 20.892], [1.612, 7.72, 16.459], [4.17, 5.809, 18.449], [4.891, 8.013, 16.604], [8.068, 8.148, 16.415], [6.129, 9.411, 18.512], [2.305, 6.758, 14.955], [1.118, 9.544, 19.929], [4.582, 3.223, 17.221]]}, "structure_after_r2SCAN": {"cell_angstrom": [10.5, 10.5, 30.0], "elements": "O O O O O O O O O O Si O O Si O Si O Si Si Si O O Si O Si Si O O O O O O O O O Si Si Si Si O O O O Si Si Si Si O O O O O O Si O Si Si Si O Si Si O O O Si O O O O O O O Hf O O Hf O O O Hf Hf O Hf O Hf Hf Hf Hf O Hf O O Hf O O O Hf Hf Hf O O O O O O O O O O O O Hf Hf O Hf Hf O O O Hf O O Hf O O O O O Hf O O O O O O Hf O O Hf O O O O Hf O O Ta O O O Ta Ta Ta O O Ta Ta O O Zr O O O O O O O O Zr O O", "tags": "000000101001100110010111001110000001011111110011010100101011101010111111111211222211112211212122112222211112221211221211111121212122122122112222111111111111111111111111111", "positions_angstrom": [[5.554, 1.892, 6.471], [6.562, 4.452, 5.963], [10.26, 9.547, 7.908], [0.335, 1.472, 9.027], [4.855, 10.169, 7.835], [3.696, 0.195, 5.495], [9.664, 4.848, 11.869], [0.95, 10.071, 5.582], [1.298, 9.16, 13.118], [6.982, 8.707, 7.936], [5.445, 3.518, 6.765], [0.636, 0.241, 15.294], [4.791, 1.488, 11.449], [2.313, 3.588, 6.399], [0.058, 5.784, 8.174], [3.302, 7.196, 9.616], [1.556, 5.641, 12.622], [0.138, 5.9, 6.56], [1.889, 1.726, 8.631], [4.287, 8.231, 12.317], [4.656, 7.613, 8.741], [1.627, 7.33, 9.765], [6.816, 1.205, 15.756], [8.081, 3.868, 9.918], [2.177, 0.62, 5.955], [10.296, 10.442, 9.237], [3.64, 5.753, 10.901], [2.409, 0.868, 12.482], [9.347, 2.117, 11.492], [8.821, 9.131, 5.878], [3.919, 3.954, 6.307], [5.776, 3.847, 8.355], [0.394, 7.495, 6.21], [2.238, 0.575, 7.563], [6.264, 9.827, 5.695], [5.661, 0.111, 11.488], [7.304, 8.705, 6.323], [3.202, 1.808, 11.466], [1.395, 5.88, 9.049], [10.165, 6.471, 14.088], [8.801, 0.125, 9.864], [6.19, 5.527, 10.332], [3.513, 8.276, 10.904], [2.351, 4.791, 11.424], [7.601, 5.665, 6.405], [6.919, 4.729, 9.159], [8.676, 0.62, 11.417], [4.911, 9.698, 12.633], [7.612, 5.646, 8.028], [2.909, 5.924, 8.459], [9.173, 5.46, 5.959], [9.489, 10.052, 12.338], [2.057, 3.175, 7.946], [10.387, 9.056, 6.366], [0.665, 9.716, 10.429], [5.102, 0.3, 6.351], [5.212, 5.752, 11.555], [5.566, 8.991, 8.701], [1.315, 4.723, 10.208], [0.234, 9.1, 11.877], [8.681, 3.603, 11.41], [7.103, 7.134, 5.868], [5.536, 7.216, 12.097], [1.957, 2.213, 5.532], [10.412, 6.12, 12.508], [1.336, 4.87, 6.049], [5.793, 9.693, 10.154], [7.526, 3.508, 12.502], [2.85, 3.358, 11.892], [10.258, 7.522, 11.731], [2.792, 1.622, 9.93], [7.143, 0.584, 11.896], [4.743, 2.142, 18.768], [6.244, 2.34, 14.77], [8.145, 6.515, 20.443], [1.174, 6.613, 22.591], [6.618, 6.337, 18.182], [8.284, 4.075, 20.154], [8.174, 5.248, 24.067], [9.924, 3.948, 23.696], [4.676, 1.364, 22.594], [4.676, 5.245, 24.063], [9.939, 5.335, 19.927], [8.421, 1.24, 20.489], [1.153, 2.577, 19.191], [8.01, 8.012, 18.208], [6.422, 9.197, 23.693], [6.427, 3.952, 23.694], [9.739, 6.939, 18.492], [6.18, 9.988, 20.096], [6.423, 7.724, 22.301], [3.949, 5.104, 15.34], [1.173, 1.362, 22.595], [1.306, 6.557, 20.368], [1.173, 8.053, 24.116], [8.172, -0.005, 24.071], [1.232, 7.455, 18.234], [9.834, -0.227, 19.825], [9.922, 9.199, 23.694], [2.925, 2.474, 22.31], [9.924, 2.474, 22.308], [8.171, 8.054, 24.113], [4.678, 2.805, 24.12], [3.07, 8.502, 18.242], [9.332, 9.55, 17.74], [4.661, 5.975, 20.498], [1.516, 4.586, 15.31], [4.671, -0.005, 24.066], [9.924, 7.724, 22.304], [2.924, 7.726, 22.304], [9.926, 3.749, 18.418], [8.174, 6.612, 22.589], [2.839, 5.165, 19.918], [9.24, 5.262, 16.256], [4.673, 6.613, 22.589], [2.925, 3.948, 23.696], [1.255, 1.012, 20.404], [1.175, 5.244, 24.064], [6.461, 1.068, 18.896], [6.548, 5.306, 20.015], [6.154, 3.583, 19.02], [8.024, 0.277, 15.171], [9.506, 0.645, 16.41], [1.36, 5.4, 18.187], [8.175, 2.805, 24.121], [8.077, 9.152, 19.939], [9.921, 5.196, 22.108], [10.013, 1.321, 18.448], [8.174, 1.362, 22.596], [3.143, 3.194, 19.469], [1.174, 2.802, 24.124], [2.917, -0.053, 22.11], [5.0, 4.674, 12.7], [2.924, 5.197, 22.11], [9.92, -0.054, 22.111], [2.943, 9.92, 19.984], [4.674, 8.053, 24.117], [6.421, -0.053, 22.11], [8.017, 2.46, 18.961], [3.278, 9.718, 15.449], [1.171, -0.006, 24.068], [6.426, 5.197, 22.106], [6.427, 2.475, 22.307], [2.923, 9.2, 23.694], [4.554, 8.94, 20.449], [7.525, 5.942, 13.523], [0.145, 4.106, 16.628], [0.981, 4.008, 20.466], [10.02, 2.623, 15.835], [7.756, 1.925, 16.942], [2.127, 0.05, 14.241], [4.439, 9.429, 17.065], [5.216, 5.931, 16.848], [5.585, 0.282, 16.281], [6.705, 5.231, 15.741], [3.065, 3.319, 15.863], [8.385, 6.42, 15.058], [3.437, 7.599, 13.548], [2.876, 1.901, 14.746], [6.423, 4.131, 13.943], [1.776, 2.852, 17.206], [3.648, 0.387, 18.221], [4.535, 1.027, 20.51], [1.518, 7.38, 16.21], [3.977, 5.465, 18.104], [4.758, 7.611, 16.272], [7.915, 7.848, 16.106], [6.03, 9.0, 18.178], [2.302, 6.479, 14.723], [0.989, 9.105, 19.591], [4.526, 2.924, 16.89]]}, "run_times": ["melt and quench of 2 cells with the learned potential PET-MAD, 64 runs (171 atoms): 2,105 to 7,622 s each on 4 vCPUs (AMD EPYC, Intel Xeon).", "r²SCAN relaxation, 127 runs (171 atoms): 131 to 678 s each on 16 vCPUs (AMD EPYC, Intel Xeon).", "HSE06 single point, 4 runs (171 atoms): 549 to 724 s each on 16 vCPUs (AMD EPYC)."]}